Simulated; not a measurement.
{"formula": "Hg7SnP4Br6", "space_group": "P2_13", "property": "relaxed structure and formation energy", "method": {"name": "r²SCAN+rVV10", "program": "dft"}, "notes": ["A learned potential took the relaxation's first steps, and DFT finished it. No distortion of lower symmetry was looked for, except any that an order of spins or orbitals brings, so the crystal may be unstable against one.", "The values with spin–orbit coupling rest on a further run, with no atom moved. All the others leave it out.", "The hull is built from a list of measured and predicted phases of these elements, in the same method. Most of those were relaxed by a learned potential and then loosely by DFT, which in a few left the potential's cell as it was.", "A label such as Hg1 counts that element's sites, in the structure's order.", "Our list of phases has no other structure of this formula, so none was compared.", "The gap in r²SCAN+rVV10 is typically 20 to 30% too narrow, by our tests."], "values": {"formation_energy_eV_per_atom": -0.42, "energy_above_hull_meV_per_atom": 0, "cohesive_energy_eV_per_atom": 2.18, "band_gap_eV": 2.22, "gap_is_direct": true, "least_direct_gap_eV": 2.22, "density_g_per_cm3": 7.17, "volume_Å3_per_atom": 27.35, "magnetic_order": "none", "formation_energy_with_spin_orbit_eV_per_atom": -0.427, "band_gap_with_spin_orbit_eV": 2.17, "least_direct_gap_with_spin_orbit_eV": 2.17, "dimensions_of_bonding": 3, "is_polar": false, "nearest_neighbours_Å": {"P–P": 2.18, "Hg–P": 2.38, "Sn–Br": 2.73, "Hg–Br": 3.0}, "neighbours": {"Hg1": "2 P at 2.38 Å (180° apart)", "Hg2": "2 P at 2.42 and 2.43 Å (177° apart) and 4 Br at 3.13 to 3.41 Å", "Hg3": "2 P at 2.42 and 2.44 Å (167° apart) and 3 Br (1 at 3.00, 1 at 3.16 and 1 at 3.37 Å) [2 more Br at 3.77 to 3.88 Å]", "Sn": "6 Br (3 at 2.73 and 3 at 3.43 Å) [SnBr₃ trigonal pyramid]", "P1 and P4": "4 Hg at 2.38 to 2.42 Å", "P2 and P3": "1 P at 2.18 Å and 3 Hg at 2.43 to 2.44 Å", "Br1": "4 Hg at 3.00 to 3.41 Å and 1 Sn at 3.43 Å", "Br2": "1 Sn at 2.73 Å and 3 Hg (1 at 3.16, 1 at 3.37 and 1 at 3.38 Å)"}, "shortest_distances_of_other_pairs_Å": {"Hg–Hg": 3.62, "Sn–P": 3.68, "Hg–Sn": 3.72}, "lowest_mixture_of_other_formulas": [{"formula": "Hg7P4Br6", "space_group": "P2_1/c", "share_of_atoms": 0.54, "formation_energy_eV_per_atom": -0.382, "structure_is_from": "the Materials Project"}, {"formula": "Hg2P3Br", "space_group": "Pbcn", "share_of_atoms": 0.191, "formation_energy_eV_per_atom": -0.221, "structure_is_from": "the Materials Project"}, {"formula": "SnBr2", "space_group": "Pnma", "share_of_atoms": 0.167, "formation_energy_eV_per_atom": -0.832, "structure_is_from": "the Materials Project"}, {"formula": "Hg", "share_of_atoms": 0.103}], "energy_above_that_mixture_meV_per_atom": -33}, "measured": ["Measured at an unlisted temperature: a = 12.490 Å (Olenev et al., European Journal of Inorganic Chemistry, page 547, 2002; COD 4031611). The relaxed volume is 1.1% larger. In the measured cell, the relaxed fractional coordinates put every atom within 0.05 Å of its measured place.", "Measured: volume 27.06 Å³/atom (diffraction)."], "structure": {"cell": {"a": 12.534}, "sites": [["Hg", "4a", 0.0395, 0.0395, 0.0395], ["Hg", "12b", 0.0039, 0.752, 0.9301], ["Hg", "12b", 0.0765, 0.3204, 0.0961], ["Sn", "4a", 0.7605, 0.7605, 0.7605], ["P", "4a", 0.1493, 0.1493, 0.1493], ["P", "4a", 0.4305, 0.4305, 0.4305], ["P", "4a", 0.5309, 0.5309, 0.5309], ["P", "4a", 0.9299, 0.9299, 0.9299], ["Br", "12b", 0.0224, 0.7575, 0.6811], ["Br", "12b", 0.0564, 0.7979, 0.1907]], "relaxed_in": "r²SCAN+rVV10", "before_relaxation": {"source": "a measured one from the Crystallography Open Database", "space_group": "P2_13", "cell": {"a": 12.49}, "sites": [["Hg", "4a", 0.0382, 0.0382, 0.0382], ["Hg", "12b", 0.0043, 0.7517, 0.9305], ["Hg", "12b", 0.0754, 0.3196, 0.0973], ["Sn", "4a", 0.7612, 0.7612, 0.7612], ["P", "4a", 0.1476, 0.1476, 0.1476], ["P", "4a", 0.4311, 0.4311, 0.4311], ["P", "4a", 0.532, 0.532, 0.532], ["P", "4a", 0.9279, 0.9279, 0.9279], ["Br", "12b", 0.0237, 0.7567, 0.6808], ["Br", "12b", 0.0568, 0.7961, 0.19]]}}, "notes_on_the_results": {"notes": ["Through its 2 P, Hg1 shares corners with 6 Hg (Hg–P–Hg 98 to 108°). Through its 2 P and 4 Br, Hg2 shares edges with 5 Hg and 2 Sn, and corners with 6 Hg (Hg–P/Br–Hg 108 to 149°). Through its 2 P and 3 Br, Hg3 shares edges with 3 Hg, and corners with 6 Hg (Hg–P/Br–Hg 98 to 137°) and 3 Sn. Through its 6 Br, Sn shares edges with 6 Hg, and corners with 9 Hg.", "The formation energy is relative to solid Hg, grey Sn, black P (measured enthalpies usually start from red P or else from white P, which lies higher) and solid Br₂.", "The relaxed crystal is itself among the listed phases, one from the Materials Project, and the Materials Project or the COD lists a sample in its space group.", "No moments survive from a start with parallel spins.", "The band gap is direct, at Γ."], "on_the_method": {"known_error": "On compounds with a large volume per atom in our tests, it missed measured formation enthalpies by 0.06 eV per atom and volumes by 1.7% on average. Its competing phases and elements may have used any of our builds. Put on one zero, their energies agreed within 0.13 meV per atom in nine of ten, but about one magnetic run in fifty ended in another state."}}, "run_times": {"relaxation_and_ground_state": ["The learned potential PET-MAD, first guess at the structure, which DFT may not use (72 atoms): 19 s on 4 vCPUs (AMD EPYC).", "r²SCAN+rVV10 single point (72 atoms, 2×2×2 k-mesh, spin-polarised): 77 s on 16 vCPUs (Intel Xeon).", "r²SCAN+rVV10 single point (72 atoms, 4 k-points): 63 s on 4 vCPUs (Intel Xeon Platinum 8259CL).", "r²SCAN+rVV10 relaxation (72 atoms, 2×2×2 k-mesh, 7 steps): 2.6 min on 4 vCPUs (Intel Xeon 6975P-C).", "r²SCAN+rVV10 relaxation (72 atoms, 3×3×3 k-mesh, 2 steps): 5 s on one H100 GPU.", "r²SCAN+rVV10 single point with band energies (72 atoms, 2×2×2 k-mesh, bands at 6 k-points): 21 s on 16 vCPUs (AMD EPYC).", "r²SCAN+rVV10 single point with band energies (72 atoms, 2×2×2 k-mesh, bands at 2 k-points): 89 s on 4 vCPUs (Intel Xeon 6975P-C).", "r²SCAN+rVV10+SOC single point with band energies (72 atoms, 4 k-points, bands at 4 k-points): 5 s on one H100 GPU.", "r²SCAN+rVV10+SOC single point with band energies (72 atoms, 4 k-points, bands at 4 k-points): 2.2 min on 16 vCPUs (Intel Xeon).", "Together these used 83 vCPU-minutes and 10 s of an H100."]}}